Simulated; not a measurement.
{"formula": "Tl4Sc3NpSe8", "space_group": "R-3m", "property": "Bader charges", "method": {"name": "r²SCAN+rVV10, with Bader's analysis of the density", "program": "our DFT code", "known_error": "In our tests on over 100 crystals, our DFT code's and VASP's mean charges of an element differed by 0.01 e in the median, and by about 0.3 e at most, in perchlorates, where our DFT code's match a calculation with all the electrons."}, "notes": ["A Bader charge is not an oxidation state: in a salt it's usually smaller, and in an alloy it also counts how the atoms share the space.", "Our own script averages the atoms' charges, and gives any maximum of the density on a bond between two like atoms of a non-metal or metalloid to those atoms.", "The values leave out spin–orbit coupling.", "The remaining notes are on the crystal's structure and ground state.", "A partly filled 5f shell has several states in r²SCAN, and a calculation can end in one that is up to 0.1 eV per atom above the lowest, with another gap and another ranking of the magnetic orders.", "The ground state's moments on neptunium are the spins alone, without the orbital moments that spin–orbit coupling brings. The real moments on neptunium, and their order, may be quite different, or they may vanish.", "r²SCAN puts the filled 5f levels of neptunium too high and the empty ones too low, so the real gap may be much wider than r²SCAN's. The ground state leaves out spin–orbit coupling, which may narrow or close its gap.", "r²SCAN+rVV10 can choose the wrong magnetic order, or give one to a crystal that really has none."], "caution": "The crystal's structure or ground state is in some doubt; see the notes after the results.", "values": {"mean_charges_e": {"Tl": 0.57, "Sc": 1.8, "Np": 1.77, "Se": -1.18}, "mean_basin_volumes_Å3": {"Tl": 29.6, "Sc": 11.1, "Np": 21.2, "Se": 31.9}}, "structure": {"cell": {"a": 8.037, "c": 22.955}, "sites": [["Tl", "3a", 0, 0, 0], ["Tl", "9e", 0.5, 0, 0], ["Sc", "9d", 0.5, 0, 0.5], ["Np", "3b", 0, 0, 0.5], ["Se", "6c", 0, 0, 0.2315], ["Se", "18h", 0.1585, 0.8415, 0.0998]], "relaxed_in": "r²SCAN+rVV10", "starting_structure": "a calculated one from the Alexandria database"}, "ground_state": {"method": "r²SCAN+rVV10", "program": "our DFT code", "energy_above_hull_meV_per_atom": 15, "magnetic_order": "antiferromagnetic", "kind_of_order_is_decided_in_this_method": false}, "notes_on_the_results": {"notes": ["The remaining notes are on the crystal's structure and ground state.", "The magnetic order is undecided, since the states that were compared may fill their orbitals differently."]}, "run_times": {"this_property": ["Our DFT code, r²SCAN+rVV10 single point with Bader charges (32 atoms, 50 k-points, spin-polarised): 5.7 min on 16 vCPUs (Intel Xeon)."]}}